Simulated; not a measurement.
{"formula": "KTaO3", "space_group": "Pm-3m", "property": "sound speeds, the Debye temperature, and rough estimates of the thermal conductivity", "method": {"name": "Christoffel's equation for sound, starting from the crystal as relaxed in optB88-vdW", "program": "VASP 6.6.1", "run_in": "optB88-vdW", "by_quantity": ["Debye temperature, longitudinal speed of sound, transverse speed of sound: optB88-vdW, from the elastic constants"], "in_general": "The elastic constants, from strained cells in the ground state's own method, give the speeds and the Debye temperature. Cahill's model gives the conductivity of a glass, and Slack's formula a rough one for the crystal, with no scattering calculated and the anharmonicity guessed from Poisson's ratio. In our test on 51 measured crystals, with r²SCAN's elastic constants, Slack's was typically off by a factor of 2.6, either way. The ground state's own program gives the stresses. Our own scripts fit the elastic constants to them, and apply the published formulas."}, "values": {"longitudinal_sound_speed_of_a_polycrystal_in_km/s": 7.28, "shear_sound_speed_of_a_polycrystal_in_km/s": 4.29, "Debye_mean_of_the_sound_speeds_in_km/s": 4.71, "highest_sound_speed_in_any_direction_in_km/s": 7.96, "lowest_sound_speed_in_any_direction_in_km/s": 3.81, "acoustic_impedance_of_a_polycrystal_in_MRayl": 50.2, "Debye_temperature_from_the_elastic_constants_in_K": 598, "least_lattice_thermal_conductivity_at_300_K_by_Cahill's_model_in_W/(m_K)": 1.28, "lattice_thermal_conductivity_at_300_K_by_Slack's_formula_in_W/(m_K)": 48.4}, "structure": {"cell": {"a": 4.012}, "sites": [["K", "1a", 0, 0, 0], ["Ta", "1b", 0.5, 0.5, 0.5], ["O", "3c", 0, 0.5, 0.5]], "relaxed_in": "optB88-vdW", "starting_structure": "a measured one from the Crystallography Open Database"}, "notes_on_the_results": {"notes": ["Sound, from the elastic constants by VASP's optB88-vdW: in a polycrystal 7.28 km/s lengthwise and 4.29 in shear, from a bulk modulus of 197 GPa, a shear modulus of 127 GPa and a density of 6.89 g/cm³. Its acoustic impedance is 50.2 MRayl.", "The three waves' speeds in km/s are 7.96, 3.81 and 3.81 along a. Over all directions they range from 3.81 to 7.96.", "Debye temperature: 598 K, from a mean speed of 4.71 km/s, which is over the single crystal's directions and weights the slowest waves most.", "Cahill's model gives 1.28 W/(m K) at 300 K for the conductivity that its lattice would have as a glass, which is roughly the least that it could have.", "Slack's formula gives 48 W/(m K) at 300 K, for 5 atoms in the primitive cell and a Grüneisen parameter of 1.43, which is only guessed from Poisson's ratio, 0.24. No scattering of phonons was calculated."]}, "run_times": {"this_calculation": ["The learned potential PET-OMat, finite-difference Hessian to precondition DFT's relaxation, 2 runs (5 atoms): 1 s each on 4 vCPUs (AMD EPYC).", "VASP, optB88-vdW relaxation in a fixed cell for the elastic constants, 2 runs (5 atoms, 7×7×7 k-mesh, 1 step): 42 to 64 s each on 16 vCPUs (AMD EPYC).", "Together these used 28 vCPU-minutes."]}}